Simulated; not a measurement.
{"formula": "Mg3HfPt4", "space_group": "Pmma", "property": "plasma frequency and Fermi velocity", "method": {"name": "r²SCAN", "program": "The DFT code and BoltzTraP2 26.3.1", "known_error": "In our tests on 28 metals, its plasma frequencies missed the measured ones by 13% in the median and were mostly too high, most of all in the magnets Fe and FeSn, at 1.7 and 2.6 times the measured."}, "notes": ["BoltzTraP2 interpolated the bands from 928 irreducible k-points. The sums over the Fermi surface are at 300 K, without spin–orbit coupling. The plasma frequency is Drude's, unscreened. All electrons are taken to have one mean free path λ, which isn't calculated. Correlations that make electrons heavier are left out."], "structure": {"cell": {"a": 9.297, "b": 5.933, "c": 4.711}, "sites": [["Mg", "2a", 0, 0, 0], ["Mg", "2e", 0.25, 0, 0.4338], ["Mg", "2f", 0.25, 0.5, 0.4485], ["Hf", "2b", 0, 0.5, 0], ["Pt", "4h", 0, 0.2467, 0.5], ["Pt", "4k", 0.25, 0.2458, 0.9298]], "relaxed_in": "r²SCAN", "starting_structure": "a calculated one from the Alexandria database"}, "values": {"plasma_frequency_eV": 4.73, "rms_fermi_velocity_1e5_m_per_s": 7.53, "resistivity_times_mean_free_path_1e-16_ohm_m2": 17.5, "lowest_plasma_frequency_eV": 4.01, "highest_plasma_frequency_eV": 5.13, "resistivity_times_mean_free_path_along_best_axis_1e-16_ohm_m2": 15.3, "resistivity_times_mean_free_path_along_worst_axis_1e-16_ohm_m2": 23.6}, "ground_state": {"method": "r²SCAN", "program": "dft", "energy_above_hull_meV_per_atom": 0, "magnetic_order": "none"}, "notes_on_the_results": {"notes": ["The plasma frequency is 5.13 eV along a, 4.98 along c and 4.01 along b, with a root mean square of 4.73. On their own k-mesh, these sums have 0.25 states per eV and atom at the Fermi level.", "The resistivity times λ is 15.3 × 10⁻¹⁶ Ω m² along a, 15.8 along c and 23.6 along b, with a harmonic mean of 17.5."]}, "run_times": {"this_property": ["r²SCAN single point with band energies, 8 runs (16 atoms, 180 k-points): from 11 s (bands at 150 k-points) to 45 s (bands at 320 k-points) on 16 vCPUs, summing to 3.5 min.", "BoltzTraP2, band interpolation and Boltzmann transport, 4 runs (16 atoms): from 7 s (7 bands, 64 irreducible k-points) to 13 s (8 bands, 928 irreducible k-points) on 4 vCPUs (AMD EPYC), summing to 35 s.", "Together these used 59 vCPU-minutes."]}}